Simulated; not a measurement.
{"formula": "LiGaO2", "space_group": "Pna2_1", "property": "the elastic constants, and the bulk, shear and Young's moduli", "method": {"name": "small strains, starting from the crystal as relaxed in PBEsol", "program": "our DFT code", "run_in": "PBEsol", "as_run": ["Our DFT code strained the relaxed crystal, in PBEsol."], "in_general": "The cell is strained slightly along each independent direction, its atoms are relaxed, and the elastic constants are read from the stresses, in the ground state's own method and magnetic order. The moduli are Hill's means for a dense polycrystal at 0 K. They say how a perfect crystal gives at first, and nothing of when it yields or breaks. Our DFT code, VASP or ABINIT gives the forces and stresses, and our own scripts fit the constants to them. Outside our DFT code they also relax the atoms, and they correct VASP's stress for its cutoff."}, "notes": ["Our DFT code strained the relaxed crystal, in PBEsol."], "values": {"bulk_modulus_in_GPa": 90, "shear_modulus_in_GPa": 47, "Young's_modulus_in_GPa": 119}, "structure": {"cell": {"a": 5.398, "b": 6.365, "c": 5.014}, "sites": [["Li", "4a", 0.082, 0.1243, 0], ["Ga", "4a", 0.0823, 0.6262, -0.0041], ["O", "4a", 0.0701, 0.6139, 0.6253], ["O", "4a", 0.0909, 0.1368, 0.606]], "relaxed_in": "PBEsol", "starting_structure": "a measured one from the Crystallography Open Database"}, "notes_on_the_results": {"notes": ["Elastic constants in GPa (atoms relaxed under strains of about 1%, x along a and y in the plane of a and b): C₁₁ = 169, C₁₂ = 70.0, C₁₃ = 54.0, C₂₂ = 139, C₂₃ = 53.8, C₃₃ = 153, C₄₄ = 49.2, C₅₅ = 41.0, C₆₆ = 50.2.", "A polycrystal, by Hill's mean: bulk modulus 90.4 GPa, shear modulus 46.6 GPa, Young's modulus 119 GPa, Poisson's ratio 0.28."]}, "run_times": {"this_calculation": ["Our DFT code, PBEsol relaxation in a fixed cell for the elastic constants, 6 runs (16 atoms, 120 k-points): from 11 s (5 steps) to 32 s (6 steps) on 16 vCPUs, summing to 2.2 min.", "Our DFT code, PBEsol relaxation in a fixed cell for the elastic constants (16 atoms, 120 k-points, 1 step): 17 s on 4 vCPUs (AMD EPYC).", "Together these used 36 vCPU-minutes."]}}